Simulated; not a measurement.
{"formula": "La8Sb3AsTe4", "space_group": "R-3m", "property": "relaxed structure and formation energy", "method": {"name": "r²SCAN+rVV10", "program": "dft"}, "notes": ["A learned potential took the relaxation's first steps, and DFT finished it. No distortion of lower symmetry was looked for, except any that an order of spins or orbitals brings, so the crystal may be unstable against one.", "The values with spin–orbit coupling rest on a further run, with no atom moved. All the others leave it out.", "The hull is built from a list of measured and predicted phases of these elements, in the same method. Most of those were relaxed by a learned potential and then loosely by DFT, which in a few left the potential's cell as it was.", "The states at the Fermi level are averaged over about 0.1 eV.", "A label such as La1 counts that element's sites, in the structure's order.", "The formation energy is relative to double hcp La, rhombohedral Sb, grey As and trigonal Te.", "Our list of phases has no other structure of this formula, so none was compared."], "structure": {"cell": {"a": 9.112, "c": 22.462}, "sites": [["La", "6c", 0, 0, 0.2473], ["La", "18h", 0.1619, 0.8381, 0.5782], ["Sb", "9d", 0.5, 0, 0.5], ["As", "3b", 0, 0, 0.5], ["Te", "3a", 0, 0, 0], ["Te", "9e", 0.5, 0, 0]], "relaxed_in": "r²SCAN+rVV10", "before_relaxation": {"source": "a calculated one from the Alexandria database", "space_group": "R-3m", "cell": {"a": 9.143, "c": 22.478}, "sites": [["La", "6c", 0, 0, 0.2475], ["La", "18h", 0.1617, 0.8383, 0.5784], ["Sb", "9d", 0.5, 0, 0.5], ["As", "3b", 0, 0, 0.5], ["Te", "3a", 0, 0, 0], ["Te", "9e", 0.5, 0, 0]]}}, "values": {"formation_energy_eV_per_atom": -1.762, "energy_above_hull_meV_per_atom": 8, "cohesive_energy_eV_per_atom": 5.22, "band_gap_eV": 0.0, "states_at_fermi_level_per_eV_per_atom": 0.42, "unenhanced_sommerfeld_coefficient_mJ_per_K2_per_mol_of_atoms": 1.0, "density_g_per_cm3": 6.36, "volume_Å3_per_atom": 33.65, "magnetic_order": "none", "formation_energy_with_spin_orbit_eV_per_atom": -1.76, "band_gap_with_spin_orbit_eV": 0.0, "states_at_fermi_level_with_spin_orbit_per_eV_per_atom": 0.42, "dimensions_of_bonding": 3, "is_polar": false, "nearest_neighbours_Å": {"La–As": 3.1, "La–Sb": 3.19, "La–Te": 3.26}, "neighbours": {"La1": "3 Sb at 3.19 Å and 3 Te at 3.26 Å", "La2": "1 As at 3.10 Å, 2 Sb at 3.20 Å and 3 Te (2 at 3.27 and 1 at 3.36 Å) [LaAsTe₃, with angles of 87, 88, 92 and 178°]", "Sb": "6 La (2 at 3.19 and 4 at 3.20 Å) [octahedron, angles 86 to 94°]", "As": "6 La at 3.10 Å [AsLa₆ octahedron]", "Te1": "6 La at 3.36 Å [TeLa₆ octahedron]", "Te2": "6 La (2 at 3.26 and 4 at 3.27 Å) [TeLa₆ octahedron, angles 85 to 95°]"}, "lowest_mixture_of_other_formulas": [{"formula": "La2SbTe", "space_group": "R-3m", "share_of_atoms": 0.75, "formation_energy_eV_per_atom": -1.725, "structure_is_by_analogy": true}, {"formula": "La2AsTe", "space_group": "R-3m", "share_of_atoms": 0.25, "formation_energy_eV_per_atom": -1.906, "structure_is_from": "Alexandria"}], "energy_above_that_mixture_meV_per_atom": 8}, "notes_on_the_results": {"notes": ["Through its 3 Te, La1 shares edges with 3 La, and corners with 9 La (La–Te–La 89 to 180°). Through its 1 As and 3 Te, La2 shares edges with 5 La, and corners with 10 La (La–As/Te–La 89 to 180°). That count leaves out Sb.", "No lower state came from starting with parallel spins."], "on_the_method": {"known_error": "On compounds with a large volume per atom in our tests, it missed measured formation enthalpies by 0.06 eV per atom and volumes by 1.7% on average. Its competing phases and elements may have used any of our builds. Put on one zero, their energies agreed within 0.13 meV per atom in nine of ten, but about one magnetic run in fifty ended in another state."}}, "run_times": {"relaxation_and_ground_state": ["The learned potential PET-MAD, first guess at the structure, which DFT may not use (16 atoms): 14 s on 4 vCPUs (AMD EPYC).", "r²SCAN+rVV10 single point, 2 runs (16 atoms): 20 s (16 k-points, spin-polarised) and 20 s (4×4×4 k-mesh, light settings) on 4 vCPUs (AMD EPYC).", "r²SCAN+rVV10 single point, 3 runs (16 atoms): from 11 s (4×4×4 k-mesh, spin-polarised, light settings) to 26 s (432 k-points) on 16 vCPUs (AMD EPYC), summing to 51 s.", "r²SCAN+rVV10 relaxation (16 atoms, 4×4×4 k-mesh, 5 steps): 16 s on 16 vCPUs (AMD EPYC).", "r²SCAN+rVV10 single point with band energies (16 atoms, 108 k-points, bands at 60 k-points): 28 s on 16 vCPUs (AMD EPYC).", "r²SCAN+rVV10 single point with density of states (16 atoms, 50 k-points, 400-point k-mesh for the density of states): 17 s on 16 vCPUs (AMD EPYC).", "r²SCAN+rVV10+SOC single point with density of states (16 atoms, 50 k-points, 400-point k-mesh for the density of states): 70 s on 16 vCPUs (AMD EPYC).", "Together these used 52 vCPU-minutes."]}}